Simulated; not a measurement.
{"formula": "Cu2HgSiSe4", "space_group": "Pmn2_1", "property": "orbital make-up of the electronic states", "method": {"name": "r²SCAN, with Löwdin's projections of the states", "program": "our DFT code", "known_error": "In our tests on 61 crystals, our DFT code and VASP agreed within 0.05 eV on a centre and 1 point on a share nine times in ten, but another choice of orbitals often changes a share by 10 to 60% of itself, and typically moves a centre by 0.1 eV, or by 0.3 for an early metal's d and 0.7 for a metal's p."}, "notes": ["Our DFT code projects the states on free atoms' orbitals, made orthogonal by Löwdin's method, and our own script averages over energy, so counts and shares are approximate.", "A shell's centre is the mean energy of the middle 80% of its filled states, over all its element's atoms, and its marks are the means around their 10% and 90% points. Its count includes its share of the bonds, so a formally empty shell has one too.", "Energies are from the valence-band top, and states are counted down to −12 eV, or −17 for Hg 5d, Si 3p and Se 4p. A shell may have gaps between its marks, so its centre is a mean and needn't be a level. Weight in a distant band can pull a mark far out, and the centre too.", "The shares of the highest filled and the lowest empty state are means over any states that are degenerate with them. Those within 0.3 eV can differ, since a flatter band nearby can outweigh that state.", "These states are calculated without spin–orbit coupling, which would split Hg 5d and Se 4p, and could mix or swap the make-up of the band edges.", "The remaining notes are on the crystal's structure and ground state.", "The ground state's two gaps alone don't show whether spin–orbit coupling has inverted the bands.", "r²SCAN puts Cu's and Ag's filled d levels too high, so such a compound's gap is typically 0.6 to 1.1 eV too narrow, and can close."], "caution": "Some of these results are doubtful; see the notes after them.", "values": {"filled_shells": {"Cu 3d": {"electrons_per_atom": 9.8, "centre_eV": -1.82, "lower_mark_eV": -3.5, "upper_mark_eV": -0.8}, "Hg 5d": {"electrons_per_atom": 10.0, "centre_eV": -7.3, "lower_mark_eV": -7.6, "upper_mark_eV": -6.1}, "Si 3p": {"electrons_per_atom": 2.3, "centre_eV": null, "lower_mark_eV": null, "upper_mark_eV": -2.3}, "Se 4p": {"electrons_per_atom": 4.7, "centre_eV": -3.78, "lower_mark_eV": -6.7, "upper_mark_eV": -0.9}}, "shares_within_0.3_eV_of_the_valence_band_top_percent": {"Se 4p": 48, "Cu 3d": 46, "Hg 5d": 1, "Si 3p": 1, "the rest": 4}, "shares_within_0.3_eV_of_the_conduction_band_bottom_percent": {"Se 4p": 27, "Cu 3d": 6, "Si 3p": 2, "the rest": 65}, "shares_of_the_highest_filled_state_percent": {"Se 4p": 52, "Cu 3d": 45, "Hg 5d": 1, "the rest": 3}, "shares_of_the_lowest_empty_state_percent": {"Se 4p": 20, "Cu 3d": 4, "Si 3p": 1, "the rest": 75}}, "structure": {"cell": {"a": 8.034, "b": 6.809, "c": 6.589}, "sites": [["Cu", "4b", 0.2519, 0.1736, 0], ["Hg", "2a", 0, 0.6493, 0.0021], ["Si", "2a", 0, 0.3213, 0.4941], ["Se", "2a", 0, 0.2885, 0.8426], ["Se", "2a", 0, 0.6492, 0.4067], ["Se", "4b", 0.2267, 0.1575, 0.3642]], "relaxed_in": "r²SCAN", "starting_structure": "a calculated one from the Materials Project"}, "ground_state": {"method": "r²SCAN", "program": "our DFT code", "energy_above_hull_meV_per_atom": 0, "magnetic_order": "none"}, "notes_on_the_results": {"notes": ["Part of Si 3p lies far down, among the s bands, which pull its lower mark down to −14.0 eV, and can pull its centre too, which comes out at −6.82 eV, so neither is given as a value.", "At the conduction-band bottom the band is so light that few k-points lie near it, so the shares within 0.3 eV of it may be off by 10 points.", "The rest of the states lies in shells that aren't named, such as most elements' outer s, or in no orbital, as between the atoms. At the conduction-band bottom it is so large that the named shells are a poor description. Most metals' empty p shells aren't projected on, so their neighbours' counts and shares take in part of that weight."]}, "run_times": {"this_property": ["Our DFT code, r²SCAN single point with density of states (16 atoms, 100 k-points, 504-point k-mesh for the density of states): 71 s on 16 vCPUs (AMD EPYC)."]}}